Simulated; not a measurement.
{"formula": "Zr4AlAs", "space_group": "P4/mcc", "property": "plasma frequency and Fermi velocity", "method": {"name": "r²SCAN", "program": "The DFT code and BoltzTraP2 26.3.1", "known_error": "In our tests on 28 metals, its plasma frequencies missed the measured ones by 13% in the median and were mostly too high, most of all in the magnets Fe and FeSn, at 1.7 and 2.6 times the measured."}, "notes": ["BoltzTraP2 interpolated the bands from 10440 irreducible k-points. The sums over the Fermi surface are at 300 K, without spin–orbit coupling. The plasma frequency is Drude's, unscreened. All electrons are taken to have one mean free path λ, which isn't calculated. Correlations that make electrons heavier are left out."], "structure": {"cell": {"a": 6.664, "c": 5.493}, "sites": [["Zr", "8m", 0.158, 0.3496, 0], ["Al", "2a", 0, 0, 0.25], ["As", "2c", 0.5, 0.5, 0.25]], "relaxed_in": "r²SCAN", "starting_structure": "a calculated one from the Alexandria database"}, "values": {"plasma_frequency_eV": 3.02, "rms_fermi_velocity_1e5_m_per_s": 3.57, "resistivity_times_mean_free_path_1e-16_ohm_m2": 21.8, "lowest_plasma_frequency_eV": 2.66, "highest_plasma_frequency_eV": 3.64, "resistivity_times_mean_free_path_along_best_axis_1e-16_ohm_m2": 18.5, "resistivity_times_mean_free_path_along_worst_axis_1e-16_ohm_m2": 24.0}, "ground_state": {"method": "r²SCAN", "program": "dft", "energy_above_hull_meV_per_atom": 50, "magnetic_order": "none"}, "notes_on_the_results": {"notes": ["The plasma frequency is 2.66 eV in the ab plane and 3.64 along c, with a root mean square of 3.02. On their own k-mesh, these sums have 0.56 states per eV and atom at the Fermi level.", "The resistivity times λ is 24.0 × 10⁻¹⁶ Ω m² in the ab plane and 18.5 along c, with a harmonic mean of 21.8.", "The remaining notes are on the crystal's structure and ground state.", "The crystal lies 50 meV per atom above another structure of this formula, one from our own calculations in space group I422."]}, "run_times": {"this_property": ["r²SCAN single point with band energies (12 atoms, 180 k-points, bands at 42 k-points): 17 s on 4 vCPUs (AMD EPYC).", "r²SCAN single point with band energies, 20 runs (12 atoms, 180 k-points): from 8 s (bands at 90 k-points) to 51 s (bands at 1,491 k-points) on 16 vCPUs, summing to 11 min.", "BoltzTraP2, band interpolation and Boltzmann transport, 5 runs (12 atoms, 10 bands): from 2 s (42 irreducible k-points) to 16 s (1,440 irreducible k-points) on 4 vCPUs (AMD EPYC), summing to 27 s.", "BoltzTraP2, band interpolation and Boltzmann transport, 2 runs (12 atoms, 10 bands): 90 s (3,825 irreducible k-points) and 10 min (10,440 irreducible k-points) on 32 vCPUs (AMD EPYC).", "Together these used 9.1 vCPU-hours."]}}